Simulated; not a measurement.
{"formula": "AcSbO4", "space_group": "P2_1/c", "property": "Mössbauer parameters", "of": {"nucleus": "121Sb"}, "method": {"name": "r²SCAN", "program": "dft", "known_error": "In our tests its isomer shifts missed 16 measured ones by 0.5 mm/s on average, and its quadrupole couplings missed 83 measured ones of various elements, three of them Sb's, by 10% in the median."}, "notes": ["The parameters are for atoms at rest. Velocities are for the γ ray of 37.13 keV. The coupling is eQVzz, for the ground level's tabulated quadrupole moment Q of −543 mb (Stone, IAEA, INDC(NDS)-0833, 2021).", "The isomer shift is against InSb, from the density at the nucleus by a straight line that is fitted to the measured shifts of 16 sites. In our tests that line put InSb itself at +0.47 mm/s, and not at zero. How well it ranks similar crystals hasn't been tested.", "Spin–orbit coupling is left out, which can move the gradients at and beside Sb. In our tests it moved some heavy elements' by next to nothing, and Bi's in Bi₂Se₃ by over half.", "Where the asymmetry is near 1, the signs and Vzz's axis say little.", "The remaining notes are on the crystal's structure and ground state.", "The gap in r²SCAN is typically 20 to 30% too narrow, by our tests."], "caution": "The crystal's structure or ground state is in some doubt; see the notes after the results.", "values": {"sites": {"Sb": {"isomer_shift_mm_per_s": 7.93, "quadrupole_coupling_mm_per_s": -1.82, "Vzz_1e21_V_per_m2": 4.15, "asymmetry": 0.92, "Vzz_axis": "towards a neighbouring O"}}}, "structure": {"cell": {"a": 5.59, "b": 5.104, "c": 13.896, "beta": 109.29}, "sites": [["Ac", "4e", 0.1526, 0.1872, 0.1615], ["Sb", "4e", 0.4152, 0.2485, 0.4317], ["O", "4e", 0.0849, 0.1343, 0.3396], ["O", "4e", 0.2644, 0.5619, 0.478], ["O", "4e", 0.3765, 0.0721, 0.5574], ["O", "4e", 0.4812, 0.1086, 0.8144]], "relaxed_in": "r²SCAN", "starting_structure": "a guess, made by putting other elements into another crystal's structure, and relaxing or resizing it with learned potentials"}, "ground_state": {"method": "r²SCAN", "program": "dft", "energy_above_hull_meV_per_atom": 0, "magnetic_order": "none"}, "notes_on_the_results": {"notes": ["By Löwdin's projections, Sb's valence shell holds 0.97 s and 1.77 p electrons, of which the p orbital along the axis of Vzz holds 0.59 electrons, and the two across it 0.59 each on average. These counts move charge from anions to cations, so they compare only between sites with like neighbours, and to about 0.03 electron. In our tests an imbalance of under 0.2 electron followed the gradient poorly. In a few test crystals an s electron was worth about −19 mm/s of shift, and a p electron +1.", "The remaining notes are on the crystal's structure and ground state.", "Learned potentials relaxed some other structures of this formula and put them higher, and DFT didn't calculate them, so one may still be lower."]}, "run_times": {"this_property": ["r²SCAN single point with electric field gradients (24 atoms, 100 k-points): 30 s on 16 vCPUs (Intel Xeon).", "r²SCAN single point (24 atoms, 100 k-points): 11 s on 16 vCPUs (AMD EPYC).", "Together these used 11 vCPU-minutes."]}}